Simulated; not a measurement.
{"formula": "MnNiSb", "space_group": "F-43m", "property": "relaxed structure and ground state", "method": {"name": "r²SCAN", "program": "VASP 6.6.1", "in_general": "The crystal is relaxed with density functional theory in VASP, a plane-wave PAW code, using r²SCAN, a meta-GGA functional, with spin. DFT starts from a learned potential's guess (PET-MAD or PET-OMat) where that lies near the starting structure, and from the starting structure too where the guess goes far. A few collinear magnetic orders are tried wherever a moment survives, and the relaxation keeps the starting symmetry unless such an order lowers it. All this is at 0 K, for perfectly ordered crystals, without zero-point energy, spin–orbit coupling, a Hubbard U or long-range dispersion forces. VASP gives the energies, forces and stresses, and our own optimiser moves the atoms and the cell, with the stress corrected for the finite cutoff.", "caveats": ["In our tests r²SCAN made most magnetic metals' net moments too large, a few by over half. A weak moment can be several times too large, and even a large one may not be real."]}, "notes": ["In our tests r²SCAN made most magnetic metals' net moments too large, a few by over half. A weak moment can be several times too large, and even a large one may not be real."], "structure": {"cell": {"a": 5.893}, "sites": [["Mn", "4a", 0, 0, 0], ["Ni", "4c", 0.25, 0.25, 0.25], ["Sb", "4b", 0.5, 0.5, 0.5]], "relaxed_in": "r²SCAN", "starting_structure": "a measured one from the Crystallography Open Database", "before_relaxation": {"space_group": "F-43m", "cell": {"a": 5.927}, "sites": [["Mn", "4a", 0, 0, 0], ["Ni", "4c", 0.25, 0.25, 0.25], ["Sb", "4b", 0.5, 0.5, 0.5]]}}, "values": {"volume_Å3_per_atom": 17.06, "density_g_per_cm3": 7.64, "formation_energy_eV_per_atom": -0.377, "cohesive_energy_eV_per_atom": 3.84, "band_gap_eV": 0.0, "magnetic_order": "ferromagnetic", "net_spin_moment_μB_per_formula_unit": 4.06, "largest_atomic_spin_moment_μB": 3.89}, "measured": ["Measured at an unlisted temperature: a = 5.927 Å (Otto et al., Journal of Physics: Condensed Matter 1, 2341, 1989; COD 1538915). The relaxed volume is 1.7% smaller."], "notes_on_the_results": {"notes": ["Relaxed MnNiSb: space group F-43m, 3 atoms in the primitive cell, 17.06 Å³ per atom, 7.64 g/cm³", "Neighbours: Mn has 4 Ni at 2.55 Å and 6 Sb at 2.95 Å. Ni has 4 Mn at 2.55 Å and 4 Sb at 2.55 Å. Sb has 4 Ni at 2.55 Å and 6 Mn at 2.95 Å.", "Formation energy: −0.377 eV per atom, from antiferromagnetic δ-Mn (space group Im-3m, lower in r²SCAN than its usual form), ferromagnetic fcc Ni (space group Fm-3m) and rhombohedral Sb (space group R-3m).", "Magnetism: ferromagnetic, with a net moment of 4.06 μB per formula unit (μ₀M = 0.925 T). The moments within atomic spheres, whose radii are about 0.4 of each atom's shortest bond and so grow with it, are Mn 3.89, Ni 0.18, Sb −0.06 μB.", "This is the lowest state found from five collinear starts. On the structure relaxed from parallel spins, rougher runs with fewer k-points give the states these energies in meV per Mn, by the share of Mn–Mn pairs that are opposed: parallel, 0; 1/3 at 4.17 Å and 1/3 at 5.89 Å, +118; 2/3 at 4.17 Å and none at 5.89 Å, +151; 2/3 at 4.17 Å and 1/3 at 5.89 Å, +192. With each relaxed and with the full k-points, the best other state of short period lies 159 meV per Mn higher. An order that turns over less often, as with two layers up and two down, or unevenly, as with one spin in four, lies closer to parallel spins, at +118 meV per Mn in the rougher runs, but isn't counted as the best other state. The list leaves out further states, from +208 up.", "Band gap (r²SCAN): none, so it is a metal. The density of states at the Fermi level, averaged over about 0.1 eV, is 0.29 per eV per atom. Its spin polarisation is 55%, in favour of the majority spin. It isn't a half-metal: the minority spin has a gap of 0.54 eV, but the Fermi level lies 0.22 eV below it."]}, "run_times": {"this_calculation": ["VASP, r²SCAN single point, 2 runs (spin-polarised): 36 s (3 atoms, 5×5×5 k-mesh, light settings) and 13 min (6 atoms, 490 k-points) on 16 vCPUs.", "VASP, r²SCAN single point, 6 runs (spin-polarised, light settings): from 67 s (3 atoms, 432 k-points) to 27 min (12 atoms, 128 k-points) on 4 vCPUs, summing to 64 min.", "The learned potential PET-OMat, finite-difference Hessian to precondition DFT's relaxation, 3 runs: from 8 s to 11 s (both of those: 3 atoms) on 4 vCPUs (Intel Xeon), summing to 28 s.", "VASP, r²SCAN relaxation, 2 runs (spin-polarised): 2.8 min (3 atoms, 7×7×7 k-mesh, 2 steps) and 6.6 min (6 atoms, 245 k-points, 3 steps) on 16 vCPUs (Intel Xeon).", "VASP, r²SCAN relaxation (3 atoms, 13×13×13 k-mesh, spin-polarised, 1 step): 1.7 min on 32 vCPUs (Intel Xeon).", "VASP, r²SCAN single point with band energies (3 atoms, 13×13×13 k-mesh, bands at 129 k-points, spin-polarised): 3.9 min on 32 vCPUs (AMD EPYC).", "Together these used 14 vCPU-hours."]}}